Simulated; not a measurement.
{"formula": "Er2Fe17C3", "space_group": "R-3m", "property": "magnetic ground state among collinear orders", "method": {"name": "r²SCAN", "program": "our DFT code", "known_error": "On metals of V to Ni other than oxides and halides in our tests, it told rightly whether a magnet has a net moment or is an antiferromagnet in 82 of 96, made strong magnets' net moments 14% too large on average, and gave moments to 13 of 22 that have no magnetic order. Its competing phases and elements may have used any of our builds. Put on one zero, their energies agreed within 0.13 meV per atom in nine of ten, but about one magnetic run in fifty ended in another state."}, "notes": ["The moments are spins alone, and a site's is that within a sphere whose radius is about 0.4 of its atom's shortest bond.", "A label such as Fe1 counts that element's sites, in the structure's order.", "The polarisation is averaged over about 0.1 eV.", "Moments that are too large can reverse the polarisation's sign, as they do in iron.", "Er is calculated as trivalent, with its 4f electrons held in the core, so their moment and levels are left out. Its PAW file is pslibrary's, regenerated with an added f projector that was set by agreement with VASP.", "r²SCAN puts the magnetic metals Cr, Fe and Co too low in energy beside many of their compounds, so one that has been made can seem unstable, most of all where that element is among its competing phases.", "In our tests r²SCAN made most magnetic metals' net moments too large, a few by over half. A weak moment can be several times too large, and even a large one may not be real."], "caution": "Some of these results are doubtful; see the notes after them.", "values": {"magnetic_order_without_4f_moments": "ferromagnetic", "kind_of_order_is_decided_in_this_method": true, "net_moment_without_4f_moments_μB_per_formula_unit": 41.82, "magnetisation_without_4f_moments_T": 1.79, "site_moments_without_4f_moments_μB": {"Er": -0.11, "Fe1": 3.0, "Fe2": 2.85, "Fe3": 2.32, "Fe4": 2.51, "C": -0.13}, "spin_polarisation_at_fermi_level_percent_without_4f_moments": 38, "list_of_orders": [{"order": "parallel spins", "energy_meV_per_magnetic_atom": 0}, {"order": "spins opposed in none of the Fe1–Fe1 pairs at 2.42 Å, 1/6 of the Fe2–Fe3 pairs at 2.45 Å, 1/6 of the Fe2–Fe4 pairs at 2.48 Å and 1/6 of the Fe1–Fe2 pairs at 2.65 Å", "energy_meV_per_magnetic_atom": 65}, {"order": "spins opposed in all of the Fe1–Fe1 pairs at 2.42 Å, none of the Fe2–Fe3 pairs at 2.45 Å, none of the Fe2–Fe4 pairs at 2.48 Å and half of the Fe1–Fe2 pairs at 2.65 Å", "energy_meV_per_magnetic_atom": 87}]}, "structure": {"cell": {"a": 8.672, "c": 12.529}, "sites": [["Er", "6c", 0, 0, 0.3408], ["Fe", "6c", 0, 0, 0.0965], ["Fe", "9d", 0.5, 0, 0.5], ["Fe", "18f", 0.2833, 0, 0], ["Fe", "18h", 0.1632, 0.8368, 0.1797], ["C", "9e", 0.5, 0, 0]], "relaxed_in": "r²SCAN", "starting_structure": "a calculated one from the Materials Project"}, "ground_state": {"method": "r²SCAN", "program": "our DFT code", "energy_above_hull_meV_per_atom": 48}, "notes_on_the_results": {"notes": ["By their coarse meshes of k-points, the list's energies can be several meV off.", "This is the lowest state found from 20 collinear starts. The list's distances and energies, per Fe, are from rougher runs with fewer k-points, on the structure relaxed from parallel spins. With the two compared states relaxed and with the full k-points, the best other state lies 59 meV per Fe higher. The list leaves out further states, from +149 up."]}}